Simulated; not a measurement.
{"material": "amorphous SiO₂/largely crystalline HfO₂ with an oxide layer of Po", "family": "dipole layers between amorphous silica and largely crystalline hafnia", "design": {"dopant": "Po", "codopant": null, "share": 50}, "added_cations_1e14_per_cm2": {"Po": 7.26}, "method": "Learned potentials made this structure. NEP89 quenched the two films, and PET-MAD relaxed them, and then, with every mass set to 25 u, melted the middle of the stack at 5000 K, held it at 3200 K for 4.5 ps, cooled it to 1400 K in 9 ps and then to 100 K, and relaxed it. r²SCAN at 500 eV (PAW, Γ point, dipole correction) then relaxed it for up to 12 steps, towards 0.12 eV/Å. Atoms tagged 0 stayed where the potentials put them, and those tagged 2 moved as one body. The undoped stacks' and crystalline oxides' values were calculated beforehand in the DFT code, with the same PAW files. A threshold shift is the vacuum step of a blank, which is the same stack with a layer of HfO₂, less this stack's.", "check_against_measurements": "This method missed its check: for six elements, differences between mean shifts were 0.32 V off, where 0.25 was allowed and predicting no change gives 0.44. That supports a large change's direction, and not its size. The other quantities are unchecked. No measured shift was compared for Po.", "limits": "There is no silicon channel, gate metal or fixed charge, and the layer was put at the interface by hand. The potentials have no explicit long-range electrostatics. PET-MAD's energies favour large dipoles more than r²SCAN's do, so it probably exaggerates differences between layers. The slab's free faces can set its gap. The melt's height is fixed by an assumed volume for each oxide, which the added thickness mostly repeats.", "note": "This is one small glass. Its step scatters from glass to glass by 0.6 to 1.2 V, depending on the layer, so only the mean of many is a prediction. A state's shares are as the DFT code divides it among the atoms, and another division would give other shares.", "zero_of_the_shifts": "The blank only adds HfO₂ to HfO₂, which should shift nothing, yet its vacuum step lies 0.26 ± 0.05 V from that of the stack with no layer, for an unknown cause. So the zero of these shifts is unsure by about that much, and those from the blank were mostly more negative than the measured ones.", "threshold_shift_of_all_cells_V": {"mean": -0.785, "standard_error": 0.059, "cells": 126, "mean_from_the_stack_with_no_layer": -0.517}, "r2SCAN": {"vacuum_step_hafnia_less_silica_eV": -0.595, "slab_gap_eV": 2.368, "highest_filled_state_shares": {"O": 0.96, "Si": 0.0, "Hf": 0.04, "Po": 0.0}, "lowest_empty_state_shares": {"O": 0.47, "Si": 0.01, "Hf": 0.03, "Po": 0.5}, "threshold_shift_V": -0.925, "largest_force_left_eV_per_angstrom": 0.211, "dopants": {"Po": {"effective_coordination_number": 3.62, "oxygen_bond_angstrom": 2.086, "share_of_its_oxygens_on_Si": 0.46, "share_of_its_oxygens_on_Hf": 0.5}}, "Si_O_Si_bridges": 40, "oxygens_on_one_Si": 16, "O_O_bonds": 0}, "structure_from_the_learned_potentials": {"cell_angstrom": [10.5, 10.5, 30.0], "elements": "O Si O Si O O O Si O O Si Si O O Si Si O Si O Si O O O O O O Si O O Si Si O Si O O O O O O O O O Si O Si Si Si Si O O O O O O O O Si Si O O O O Si Si O O Si O O O O Si O O Hf O Hf O O O O O O O Hf Hf O Hf O O O O O O O O O O O Hf O Hf O O O Hf Hf O Hf O Hf O O O O Hf O O O O O Hf Hf Hf O Hf O Hf O O O O O Hf Hf O Hf Hf Hf O Hf O Hf O O O O Po O O O O O Po O O O Po Po Po O Po Po O O O O Po", "tags": "100110101110011100010110001110011100100000011001011110001000101100111110121121111111111222122111222222212111222122212121222111112221211222211122111111111111111111111111", "positions_angstrom": [[6.47, 1.944, 12.372], [8.084, 5.656, 6.746], [2.458, 1.23, 7.943], [2.486, 0.881, 11.703], [3.987, 7.264, 12.409], [4.621, 7.228, 5.651], [2.424, 3.264, 9.954], [8.967, 0.831, 7.331], [3.657, 2.965, 18.92], [4.036, 6.117, 10.085], [2.858, 3.574, 11.467], [7.81, 8.662, 6.948], [7.625, 8.585, 8.581], [8.958, 5.632, 13.058], [3.073, 6.437, 11.359], [6.614, 9.213, 9.697], [8.011, 5.58, 8.375], [2.859, 3.557, 5.913], [8.404, 7.239, 6.419], [8.139, 6.835, 12.342], [5.014, 1.647, 7.389], [8.522, 8.258, 12.968], [6.726, 2.229, 18.657], [6.356, 9.006, 6.316], [0.539, 3.223, 8.111], [4.599, 8.04, 8.115], [5.264, 2.035, 11.339], [9.31, 4.384, 10.37], [6.532, 6.604, 12.54], [5.016, 5.669, 6.065], [3.93, 6.607, 8.541], [5.767, 8.179, 10.597], [1.221, 7.398, 9.344], [2.513, 5.05, 12.008], [9.648, 1.973, 6.382], [4.716, 5.544, 7.643], [1.57, 0.701, 10.372], [10.43, 6.488, 9.099], [6.643, 5.344, 5.981], [5.637, 10.237, 8.904], [2.336, 6.854, 8.299], [2.965, 3.714, 7.525], [6.07, 1.26, 8.536], [8.609, 0.424, 13.069], [9.544, 8.397, 16.373], [10.417, 3.417, 6.592], [4.815, 8.59, 6.585], [8.675, 0.33, 11.452], [9.85, 0.458, 8.625], [9.952, 9.943, 11.037], [7.403, 10.164, 10.743], [2.161, 2.382, 12.336], [1.785, 7.253, 10.868], [3.967, 4.629, 5.318], [7.546, 1.38, 7.889], [0.984, 8.976, 9.19], [5.504, 7.821, 12.162], [3.644, 0.997, 6.8], [3.87, 9.921, 6.37], [9.304, 4.615, 6.361], [4.462, 3.438, 11.639], [1.226, 3.705, 5.61], [9.049, 5.795, 9.629], [10.216, 3.041, 17.888], [8.76, 9.914, 6.543], [3.258, 1.998, 5.554], [0.343, 10.32, 9.744], [7.739, 4.659, 15.5], [5.888, 2.198, 9.833], [8.986, 1.854, 10.975], [9.38, 2.877, 16.478], [2.073, 2.758, 8.477], [7.077, 4.942, 20.314], [3.213, 9.124, 22.86], [5.655, 3.923, 19.36], [8.019, 7.741, 21.024], [1.46, 8.009, 23.145], [10.453, 9.455, 19.502], [1.194, 3.6, 17.722], [8.794, 6.989, 15.983], [1.358, 2.614, 21.032], [2.151, 6.573, 17.873], [5.194, 2.717, 21.036], [10.219, 1.658, 18.714], [3.246, 1.888, 20.596], [3.379, 9.258, 20.44], [5.545, 2.943, 15.608], [10.211, 0.096, 24.248], [8.46, 4.194, 24.674], [4.959, 4.193, 24.682], [1.776, 8.069, 20.972], [8.462, 1.388, 24.623], [1.463, 9.448, 24.672], [6.3, 8.375, 16.134], [8.574, 9.19, 17.397], [9.624, 6.941, 19.222], [10.21, 9.124, 22.859], [8.46, 9.446, 24.674], [4.96, 6.637, 24.624], [3.212, 5.344, 24.25], [10.208, 1.347, 22.663], [3.213, 0.093, 24.251], [1.458, 6.638, 24.617], [9.276, 4.185, 18.609], [1.457, 1.389, 24.621], [10.435, 0.91, 20.537], [6.892, 6.438, 16.658], [8.468, 2.468, 21.013], [6.711, 0.094, 24.25], [3.213, 3.874, 22.859], [8.459, 2.758, 23.148], [1.969, 0.301, 20.408], [6.707, 3.875, 22.861], [3.212, 1.347, 22.668], [4.961, 9.445, 24.677], [8.515, 8.885, 19.463], [6.705, 6.598, 22.668], [6.796, 10.043, 19.164], [6.708, 9.126, 22.858], [4.438, 5.499, 19.498], [10.21, 6.596, 22.664], [8.459, 8.009, 23.148], [6.709, 5.343, 24.252], [1.022, 7.696, 19.18], [0.503, 8.117, 17.033], [6.381, 10.023, 17.225], [4.887, 8.039, 21.019], [6.322, 6.761, 20.414], [1.464, 4.196, 24.674], [3.212, 6.597, 22.667], [4.964, 1.388, 24.626], [9.749, 9.378, 15.081], [8.462, 6.635, 24.618], [7.241, 2.902, 16.714], [2.638, 4.73, 18.532], [10.212, 3.872, 22.859], [4.961, 8.007, 23.149], [1.462, 2.758, 23.147], [10.212, 5.344, 24.247], [7.228, 0.921, 16.165], [6.932, 1.192, 20.515], [2.772, 9.003, 18.524], [4.96, 2.757, 23.151], [6.709, 1.349, 22.666], [4.595, 0.349, 20.369], [9.49, 3.131, 13.542], [6.869, 7.293, 18.569], [2.295, 7.37, 15.968], [6.403, 4.628, 17.59], [2.001, 9.706, 15.641], [1.897, 1.702, 15.61], [4.081, 0.877, 11.349], [4.504, 0.195, 16.9], [8.19, 3.452, 11.932], [5.408, 6.061, 15.312], [3.322, 4.848, 16.553], [2.102, 10.341, 12.888], [0.793, 0.46, 14.409], [9.655, 4.757, 14.876], [9.653, 5.18, 20.352], [1.18, 5.495, 19.877], [7.504, 9.583, 14.16], [4.382, 4.395, 14.922], [8.433, 6.812, 10.756], [8.58, 10.476, 20.786], [1.104, 6.394, 14.803], [5.757, 9.121, 13.082], [2.595, 0.443, 17.279]]}, "structure_after_r2SCAN": {"cell_angstrom": [10.5, 10.5, 30.0], "elements": "O Si O Si O O O Si O O Si Si O O Si Si O Si O Si O O O O O O Si O O Si Si O Si O O O O O O O O O Si O Si Si Si Si O O O O O O O O Si Si O O O O Si Si O O Si O O O O Si O O Hf O Hf O O O O O O O Hf Hf O Hf O O O O O O O O O O O Hf O Hf O O O Hf Hf O Hf O Hf O O O O Hf O O O O O Hf Hf Hf O Hf O Hf O O O O O Hf Hf O Hf Hf Hf O Hf O Hf O O O O Po O O O O O Po O O O Po Po Po O Po Po O O O O Po", "tags": "100110101110011100010110001110011100100000011001011110001000101100111110121121111111111222122111222222212111222122212121222111112221211222211122111111111111111111111111", "positions_angstrom": [[6.457, 1.925, 12.392], [8.084, 5.656, 6.746], [2.458, 1.23, 7.943], [2.428, 0.887, 11.769], [3.923, 7.297, 12.382], [4.621, 7.228, 5.651], [2.43, 3.246, 9.956], [8.967, 0.831, 7.331], [3.369, 2.842, 18.979], [4.019, 6.1, 10.079], [2.848, 3.565, 11.471], [7.81, 8.662, 6.948], [7.625, 8.585, 8.581], [8.784, 5.548, 13.148], [3.051, 6.428, 11.348], [6.604, 9.201, 9.698], [8.011, 5.58, 8.375], [2.859, 3.557, 5.913], [8.404, 7.239, 6.419], [8.046, 6.768, 12.373], [5.014, 1.647, 7.389], [8.416, 8.188, 13.001], [6.476, 2.098, 18.726], [6.356, 9.006, 6.316], [0.539, 3.223, 8.111], [4.599, 8.04, 8.115], [5.236, 1.998, 11.372], [9.318, 4.35, 10.363], [6.433, 6.569, 12.521], [5.016, 5.669, 6.065], [3.93, 6.607, 8.541], [5.746, 8.161, 10.576], [1.216, 7.399, 9.337], [2.511, 5.042, 12.012], [9.648, 1.973, 6.382], [4.716, 5.544, 7.643], [1.532, 0.69, 10.423], [10.43, 6.488, 9.099], [6.643, 5.344, 5.981], [5.637, 10.237, 8.904], [2.336, 6.854, 8.299], [2.965, 3.714, 7.525], [6.07, 1.26, 8.536], [8.626, 0.336, 13.095], [9.298, 8.12, 16.422], [10.417, 3.417, 6.592], [4.815, 8.59, 6.585], [8.67, 0.266, 11.488], [9.85, 0.458, 8.625], [9.932, 9.876, 11.028], [7.387, 10.13, 10.768], [2.119, 2.405, 12.356], [1.755, 7.231, 10.862], [3.967, 4.629, 5.318], [7.546, 1.38, 7.889], [0.984, 8.976, 9.19], [5.448, 7.822, 12.146], [3.644, 0.997, 6.8], [3.87, 9.921, 6.37], [9.304, 4.615, 6.361], [4.446, 3.41, 11.671], [1.226, 3.705, 5.61], [9.056, 5.768, 9.639], [9.924, 2.872, 17.932], [8.76, 9.914, 6.543], [3.258, 1.998, 5.554], [0.325, 10.307, 9.755], [7.437, 4.422, 15.506], [5.864, 2.162, 9.861], [8.976, 1.783, 10.976], [9.094, 2.667, 16.527], [2.073, 2.758, 8.477], [6.852, 4.844, 20.276], [2.901, 8.951, 22.902], [5.381, 3.757, 19.42], [7.648, 7.566, 21.026], [1.148, 7.837, 23.188], [10.169, 9.274, 19.563], [0.876, 3.511, 17.722], [8.578, 6.689, 16.026], [1.061, 2.488, 21.042], [2.054, 6.462, 18.093], [4.905, 2.538, 21.068], [10.01, 1.492, 18.756], [2.944, 1.737, 20.66], [3.031, 9.104, 20.547], [5.174, 2.674, 15.743], [9.899, -0.076, 24.29], [8.148, 4.021, 24.716], [4.646, 4.021, 24.724], [1.45, 7.876, 21.015], [8.15, 1.216, 24.665], [1.151, 9.276, 24.714], [6.27, 8.163, 15.885], [8.328, 8.885, 17.474], [9.248, 6.75, 19.265], [9.898, 8.951, 22.901], [8.147, 9.273, 24.716], [4.648, 6.464, 24.667], [2.9, 5.171, 24.292], [9.896, 1.174, 22.706], [2.901, -0.08, 24.293], [1.146, 6.465, 24.659], [8.962, 3.994, 18.654], [1.144, 1.217, 24.663], [10.147, 0.757, 20.601], [6.584, 6.194, 16.574], [8.177, 2.335, 21.033], [6.399, -0.078, 24.293], [2.901, 3.702, 22.902], [8.147, 2.586, 23.19], [1.644, 0.142, 20.537], [6.395, 3.702, 22.903], [2.9, 1.174, 22.71], [4.649, 9.272, 24.72], [8.245, 8.739, 19.563], [6.393, 6.425, 22.711], [6.55, 9.894, 19.198], [6.396, 8.953, 22.9], [4.208, 5.352, 19.667], [9.898, 6.424, 22.706], [8.147, 7.837, 23.19], [6.397, 5.17, 24.294], [0.668, 7.469, 19.263], [0.255, 7.781, 17.082], [6.214, 9.641, 17.249], [4.581, 7.931, 21.056], [5.922, 6.626, 20.356], [1.151, 4.023, 24.716], [2.9, 6.425, 22.709], [4.652, 1.215, 24.669], [9.495, 9.159, 15.19], [8.15, 6.462, 24.66], [6.94, 2.682, 16.779], [2.267, 4.551, 18.706], [9.9, 3.7, 22.901], [4.648, 7.834, 23.192], [1.15, 2.586, 23.189], [9.9, 5.171, 24.29], [6.948, 0.669, 16.285], [6.659, 1.029, 20.561], [2.421, 8.897, 18.592], [4.648, 2.584, 23.193], [6.397, 1.176, 22.709], [4.228, 0.196, 20.278], [9.362, 3.057, 13.534], [6.374, 7.177, 18.455], [2.087, 7.034, 16.132], [6.061, 4.436, 17.598], [1.771, 9.502, 15.776], [1.867, 1.551, 15.64], [4.029, 0.864, 11.419], [4.304, -0.27, 16.958], [8.168, 3.38, 11.876], [5.05, 5.801, 15.28], [3.041, 4.776, 16.693], [2.017, 10.378, 12.976], [0.741, 0.322, 14.534], [9.381, 4.609, 14.951], [9.2, 4.986, 20.404], [0.786, 5.322, 19.928], [7.422, 9.537, 14.18], [4.004, 4.111, 15.078], [8.413, 6.733, 10.796], [8.3, 10.333, 20.863], [0.976, 5.944, 14.983], [5.708, 9.118, 13.049], [2.467, 0.182, 17.396]]}, "run_times": ["melt and quench of 2 cells with the learned potential PET-MAD, 64 runs (168 atoms): 2,073 to 5,626 s each on 4 vCPUs (AMD EPYC, Intel Xeon).", "r²SCAN relaxation, 128 runs (168 atoms): 518 to 2,267 s each on 16 vCPUs (AMD EPYC, Intel Xeon).", "HSE06 single point, 4 runs (168 atoms): 678 to 897 s each on 16 vCPUs (AMD EPYC)."]}